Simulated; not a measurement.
{"formula": "TlCr5Se8", "space_group": "C2/m", "property": "relaxed structure and ground state", "method": {"name": "AM05", "program": "VASP 6.6.1", "in_general": "The crystal is relaxed with density functional theory in VASP, a plane-wave PAW code, using AM05, a GGA functional, with spin. DFT starts from a learned potential's guess (PET-MAD or PET-OMat) where that lies near the starting structure, and from the starting structure too where the guess goes far. A few collinear magnetic orders are tried wherever a moment survives, and the relaxation keeps the starting symmetry unless such an order lowers it. All this is at 0 K, for perfectly ordered crystals, without zero-point energy, spin–orbit coupling, a Hubbard U or long-range dispersion forces. VASP gives the energies, forces and stresses, and our own optimiser moves the atoms and the cell, with the stress corrected for the finite cutoff.", "caveats": ["The ground state's runs didn't search the filling of the open d or f shell, so a state of lower energy, perhaps with a gap, may have been missed."]}, "structure": {"cell": {"a": 18.172, "b": 3.588, "c": 8.781, "beta": 104.2}, "sites": [["Tl", "2a", 0, 0, 0], ["Cr", "2d", 0, 0.5, 0.5], ["Cr", "4i", 0.1538, 0, 0.4932], ["Cr", "4i", 0.2052, 0, 0.8246], ["Se", "4i", 0.0687, 0, 0.6728], ["Se", "4i", 0.2592, 0, 0.3476], ["Se", "4i", 0.3302, 0, 0.0121], ["Se", "4i", 0.4127, 0, 0.6767]], "relaxed_in": "AM05", "starting_structure": "a measured one from the Crystallography Open Database", "before_relaxation": {"space_group": "C2/m", "cell": {"a": 18.699, "b": 3.594, "c": 8.942, "beta": 104.7}, "sites": [["Tl", "2a", 0, 0, 0], ["Cr", "2d", 0, 0.5, 0.5], ["Cr", "4i", 0.1571, 0, 0.4819], ["Cr", "4i", 0.2046, 0, 0.8336], ["Se", "4i", 0.0738, 0, 0.6613], ["Se", "4i", 0.2604, 0, 0.3425], ["Se", "4i", 0.3319, 0, 0.007], ["Se", "4i", 0.415, 0, 0.6789]]}}, "values": {"volume_Å3_per_atom": 19.82, "density_g_per_cm3": 6.56, "formation_energy_eV_per_atom": -0.45, "band_gap_eV": 0.0, "magnetic_order": "antiferromagnetic", "net_spin_moment_μB_per_formula_unit": 0.0, "largest_atomic_spin_moment_μB": 2.58}, "measured": ["Measured at an unlisted temperature: a = 18.699 Å, b = 3.594 Å, c = 8.942 Å and β = 104.70° (Klepp and Boller, Journal of Solid State Chemistry 48, 388, 1983; COD 1536714). The relaxed volume is 4.5% smaller. In the measured cell, the relaxed fractional coordinates put every atom within 0.16 Å of its measured place. One Cr atom's nearest Cr in the measured crystal lies at 3.04 Å, and in the relaxed one those two lie 2.83 Å apart. Either the calculation or the measurement may be at fault, since published coordinates are often much less sure than the cell."], "notes_on_the_results": {"notes": ["Relaxed TlCr₅Se₈: space group C2/m, 14 atoms in the primitive cell, 19.82 Å³ per atom, 6.56 g/cm³", "Neighbours: Tl has 10 Se (6 at 3.40 and 4 at 3.59 Å) and 2 Tl at 3.59 Å. Cr1 has 6 Se at 2.48 Å [CrSe₆ octahedron, angles 85 to 95°]. Cr2 and Cr3 have 6 Se at 2.45 to 2.57 Å and 1 Cr at 2.83 Å [CrSe₆ octahedron, angles 80 to 96°]. Se1 has 4 Cr (1 at 2.46, 2 at 2.48 and 1 at 2.51 Å) and 1 Tl at 3.40 Å. Se2 has 5 Cr (2 at 2.53, 1 at 2.55 and 2 at 2.57 Å). Se3 and Se4 have 3 Cr at 2.45 to 2.48 Å and 2 Tl at 3.40 to 3.59 Å.", "Formation energy: −0.450 eV per atom, from hcp Tl (space group P6_3/mmc), bcc Cr (space group Im-3m) and trigonal Se (space group P3_121).", "Magnetism: undecided, since the lowest states are too close to rank with confidence. One has a net moment of 3.0 μB per formula unit, and the results here are for another, which is antiferromagnetic, with no net moment. Spins are opposed in all of the Cr2–Cr3 pairs at 2.83 Å and in all of the Cr1–Cr2 pairs at 3.33 Å. The moments within atomic spheres, whose radii are about 0.4 of each atom's shortest bond and so grow with it, are Cr1 ±2.45, Cr2 ±2.46, Cr3 ±2.58, Se3 ±0.09 μB.", "This is the lowest state found from 41 collinear starts. On one structure close to the final one, rougher runs with fewer k-points give the states these energies in meV per Cr, by the share of pairs that are opposed: this order (all of Cr2–Cr3 at 2.83 Å, all of Cr1–Cr2 at 3.33 Å, none of Cr3–Cr3 at 3.59 Å and all of Cr2–Cr2 at 3.91 Å), −107; all of Cr2–Cr3 at 2.83 Å, all of Cr1–Cr2 at 3.33 Å, none of Cr3–Cr3 at 3.59 Å and none of Cr2–Cr2 at 3.91 Å, −104; all of Cr2–Cr3 at 2.83 Å, all of Cr1–Cr2 at 3.33 Å, half of Cr3–Cr3 at 3.59 Å and all of Cr2–Cr2 at 3.91 Å, −92; parallel, 0. With each relaxed and with the full k-points, this state lies 49 meV per Cr below parallel spins. The list leaves out further states, from −50 up.", "Band gap (AM05): none, as the valence and conduction bands overlap, by at least 0.05 eV. The density of states at the Fermi level, averaged over about 0.1 eV, is 0.10 per eV per atom."]}, "run_times": {"this_calculation": ["VASP, AM05 single point, 23 runs (14 atoms, light settings): from 62 s (25 k-points, spin-polarised) to 5.1 min (192 k-points, spin-polarised) on 16 vCPUs, summing to 67 min.", "VASP, AM05 single point, 25 runs (spin-polarised, light settings): from 4.4 min (28 atoms, 54 k-points) to 74 min (56 atoms, 48 k-points) on 32 vCPUs, summing to 4.0 h.", "The learned potential PET-OMat, finite-difference Hessian to precondition DFT's relaxation, 21 runs: from 9 s to 13 s (both of those: 14 atoms) on 4 vCPUs (AMD EPYC), summing to 4.0 min.", "VASP, AM05 relaxation, 9 runs (14 atoms, spin-polarised): from 6.3 min (40 k-points, 4 steps) to 30 min (96 k-points, 6 steps) on 16 vCPUs, summing to 2.4 h.", "VASP, AM05 relaxation, 12 runs (28 atoms, spin-polarised): from 12 min (54 k-points, 3 steps) to 1.8 h (40 k-points, 10 steps) on 32 vCPUs, summing to 9.2 h.", "VASP, AM05 single point with band energies (28 atoms, 96 k-points, bands at 125 k-points, spin-polarised): 99 min on 32 vCPUs (AMD EPYC).", "Together these used 531 vCPU-hours."]}}